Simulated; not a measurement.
{"formula": "Cs2CaCu2Cl6", "space_group": "C2/m", "property": "Bader charges", "method": {"name": "r²SCAN+rVV10, with Bader's analysis of the density", "program": "our DFT code", "known_error": "In our tests on over 100 crystals, our DFT code's and VASP's mean charges of an element differed by 0.01 e in the median, and by about 0.3 e at most, in perchlorates, where our DFT code's match a calculation with all the electrons."}, "notes": ["A Bader charge is not an oxidation state: in a salt it's usually smaller, and in an alloy it also counts how the atoms share the space.", "Our own script averages the atoms' charges, and gives any maximum of the density on a bond between two like atoms of a non-metal or metalloid to those atoms.", "The remaining notes are on the crystal's structure and ground state.", "r²SCAN binds monovalent Cu in halides too weakly against divalent Cu and the metal, by 0.3 to 0.5 eV for each Cu atom in our tests against measurement. So it makes the real CuCl, CuBr and CuI unstable, and halides with less Cu too stable.", "r²SCAN+rVV10 puts Cu's and Ag's filled d levels too high, so such a compound's gap is typically 1 to 2 eV too narrow, and can close."], "structure": {"cell": {"a": 12.938, "b": 7.467, "c": 7.565, "beta": 122.29}, "sites": [["Cs", "4i", 0.2383, 0, 0.7202], ["Ca", "2a", 0, 0, 0], ["Cu", "4i", 0.4377, 0, 0.2965], ["Cl", "4i", 0.2465, 0, 0.2224], ["Cl", "8j", 0.0193, 0.2457, 0.2759]], "relaxed_in": "r²SCAN+rVV10", "starting_structure": "a calculated one from the Alexandria database"}, "values": {"mean_charges_e": {"Cs": 0.88, "Ca": 1.57, "Cu": 0.59, "Cl": -0.75}, "mean_basin_volumes_Å3": {"Cs": 38.2, "Ca": 12.8, "Cu": 14.7, "Cl": 31.7}}, "ground_state": {"method": "r²SCAN+rVV10", "program": "our DFT code", "energy_above_hull_meV_per_atom": 38, "magnetic_order": "none"}, "run_times": {"this_property": ["Our DFT code, r²SCAN+rVV10 single point with Bader charges (11 atoms, 5×5×5 k-mesh): 14 s on 16 vCPUs (Intel Xeon)."]}}